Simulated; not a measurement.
{"formula": "Na2CdGe2S6", "space_group": "Cc", "property": "relaxed structure and ground state", "method": {"name": "vdW-DF3-opt2", "program": "VASP 6.6.1", "in_general": "The crystal is relaxed with density functional theory in VASP, a plane-wave PAW code, using vdW-DF3-opt2, a nonlocal van der Waals functional, with spin. DFT starts from a learned potential's guess (PET-MAD or PET-OMat) where that lies near the starting structure, and from the starting structure too where the guess goes far. A few collinear magnetic orders are tried wherever a moment survives, and the relaxation keeps the starting symmetry unless such an order lowers it. All this is at 0 K, for perfectly ordered crystals, without zero-point energy, spin–orbit coupling or a Hubbard U. VASP gives the energies, forces and stresses, and our own optimiser moves the atoms and the cell, with the stress corrected for the finite cutoff."}, "values": {"volume_Å3_per_atom": 23.87, "density_g_per_cm3": 3.14, "formation_energy_eV_per_atom": -0.708, "band_gap_eV": 2.11, "least_direct_gap_eV": 2.11, "magnetic_order": "none"}, "structure": {"cell": {"a": 7.241, "b": 12.658, "c": 11.585, "beta": 98.39}, "sites": [["Na", "4a", 0, 0.0065, 0], ["Na", "4a", 0.1095, 0.3016, 0.6353], ["Cd", "4a", 0.1706, 0.2514, 0.2919], ["Ge", "4a", 0.0483, 0.6396, 0.5119], ["Ge", "4a", 0.3565, 0.0237, 0.7646], ["S", "4a", 0.0911, 0.0571, 0.2748], ["S", "4a", 0.1216, 0.4335, 0.8452], ["S", "4a", 0.3135, 0.3439, 0.1302], ["S", "4a", 0.3451, 0.1878, 0.8193], ["S", "4a", 0.376, 0.2839, 0.486], ["S", "4a", 0.391, -0.0017, 0.5733]], "relaxed_in": "vdW-DF3-opt2", "starting_structure": "a measured one from the Crystallography Open Database", "before_relaxation": {"space_group": "Cc", "cell": {"a": 7.312, "b": 12.672, "c": 11.528, "beta": 98.87}, "sites": [["Na", "4a", 0, 0.0115, 0], ["Na", "4a", 0.1003, 0.3, 0.6318], ["Cd", "4a", 0.1667, 0.2487, 0.2923], ["Ge", "4a", 0.0409, 0.6372, 0.5148], ["Ge", "4a", 0.3569, 0.0246, 0.7662], ["S", "4a", 0.0958, 0.0547, 0.2756], ["S", "4a", 0.1126, 0.4341, 0.8487], ["S", "4a", 0.3017, 0.3436, 0.1314], ["S", "4a", 0.3496, 0.1869, 0.8219], ["S", "4a", 0.3713, 0.2794, 0.4874], ["S", "4a", 0.3872, 0.0006, 0.5772]]}}, "measured": ["Measured at an unlisted temperature: a = 7.312 Å, b = 12.672 Å, c = 11.528 Å and β = 98.87° (Li et al., Dalton Transactions, 2017; COD 7041835). The relaxed volume is 0.5% smaller. In the measured cell, the relaxed fractional coordinates put every atom within 0.08 Å of its measured place."], "notes_on_the_results": {"notes": ["Relaxed Na₂CdGe₂S₆: space group Cc, 22 atoms in the primitive cell, 23.87 Å³ per atom, 3.14 g/cm³", "Neighbours: Na1 has 6 S at 2.80 to 3.22 Å. Na2 has 5 S at 2.78 to 2.98 Å. Cd has 4 S (1 at 2.53, 2 at 2.54 and 1 at 2.55 Å) [CdS₄ tetrahedron, angles 96 to 120°]. Ge1 and Ge2 have 4 S at 2.18 to 2.31 Å [GeS₄ tetrahedron, angles 97 to 116°]. S1 and S3 have 1 Ge at 2.19 to 2.20 Å, 1 Cd at 2.53 to 2.55 Å and 2 Na at 2.82 to 3.22 Å. S2 and S6 have 2 Ge at 2.27 to 2.31 Å (105 to 109° apart) and 2 Na at 2.84 to 3.19 Å. S4 has 1 Ge at 2.18 Å, 1 Cd at 2.54 Å (Ge–S–Cd 100°) and 1 Na at 2.91 Å. S5 has 1 Ge at 2.21 Å, 1 Cd at 2.54 Å and 2 Na at 2.78 and 2.80 Å. The shortest Cd–Ge distance is 3.52 Å, Ge–Ge 3.64 Å, Na–Ge 3.73 Å and Na–Cd 3.94 Å.", "Formation energy: −0.708 eV per atom, from bcc Na (space group Im-3m), hcp Cd (space group P6_3/mmc), Ge (space group Fd-3m) and orthorhombic S₈ (space group Fddd).", "Magnetism: no moments survive from a start with parallel spins.", "Band gap (vdW-DF3-opt2): 2.11 eV, direct, at Γ."]}, "run_times": {"this_calculation": ["The learned potential PET-MAD, first guess at the structure, which DFT may not use (22 atoms): 12 s on 4 vCPUs (AMD EPYC).", "VASP, vdW-DF3-opt2 single point, 2 runs (22 atoms): 1.8 min (12 k-points, spin-polarised, light settings) and 2.4 min (40 k-points) on 32 vCPUs (AMD EPYC).", "The learned potential PET-OMat, finite-difference Hessian to precondition DFT's relaxation (22 atoms): 20 s on 4 vCPUs (AMD EPYC).", "VASP, vdW-DF3-opt2 relaxation (22 atoms, 12 k-points, 4 steps): 5.0 min on 32 vCPUs (AMD EPYC).", "VASP, vdW-DF3-opt2 single point with band energies (22 atoms, 24 k-points, bands at 74 k-points): 5.6 min on 32 vCPUs (AMD EPYC).", "Together these used 7.9 vCPU-hours."]}}